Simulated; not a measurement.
{"series": "on hydroxylated monoclinic HfO₂(-111), with 2.3 terminal OH and 2.3 bridging OH per nm²: a precursor of Hf binds at O–H and loses NMe₂ as HNMe₂", "what_changes": "the rest of the precursor", "about": "These values are gathered from the members' own records, and the series may have further members that aren't given here. A pair of members is compared in the methods that have both. The methods disagree on it if two put it in opposite orders, each by more than any stated margin, and it's otherwise too close to tell if one is within that margin. Signs are counted likewise. A percentage is null where the mean size is within the margin. Agreement between methods doesn't show that they're right.", "quantities": [{"quantity": "the barrier from the lowest earlier minimum on the surface to the saddle, in eV", "methods_and_checks": ["Plane-wave PAW DFT on slabs in the DFT code, with no zero-point terms. A learned potential proposed the structures, r²SCAN+rVV10 converged them, and any other method is a single point on those. This sort of step missed our check against measurements. Against 4 measured apparent activation energies, of silanes with silica's OH and of water with Al–CH₃, with zero-point terms added, r²SCAN+rVV10 was off by 0.27 eV on average (31% of their mean size), and too low in 2. On the same structures the error was 0.26 eV (30%) in HSE06-D3(BJ), 0.28 eV (33%) in rev-vdW-DF2, 0.48 eV (56%) in RPBE. Of 5 differences over 0.3 eV between those cases, r²SCAN+rVV10 had the right sign in 3, and was off by 0.45 eV (55%) on average. One reference was measured in supercritical CO₂, and one is our slope through two measured rates. No barrier of a metal precursor, or on a nitride, was checked. As a rough test of energies, one molecule's ligand exchanges in r²SCAN+rVV10 released this share of a whole cycle's measured heat, which includes the film's condensation: 72% for Al₂O₃. RPBE has no dispersion term, so can put a state that dispersion binds, as it does a large adsorbed molecule, far too high. The methods' agreement is therefore also counted without it."], "members": [{"member": "Hf(NMe₂)₄", "note": "Its own record lists a doubt. DFT also found a path with no barrier, whose end or products lie higher.", "r²SCAN+rVV10": 0.04, "HSE06-D3(BJ)": 0.06, "rev-vdW-DF2": 0.03, "RPBE": 0.05, "ωB97M-V": 0.12}, {"member": "HfCp(NMe₂)₃", "note": "Its own record lists a doubt. It counts from the gas bound at another site. Its path starts with a bond already parted, so its barrier may be only a later part's.", "r²SCAN+rVV10": 0.19, "HSE06-D3(BJ)": 0.18, "rev-vdW-DF2": 0.37, "RPBE": 1.28, "ωB97M-V": 0.2}], "agreement": {"margin": 0.03, "all methods but RPBE": {"on_each_member's_sign": {"agree": 1, "disagree": 0, "too_close_to_tell": 1}, "on_each_pair's_order": {"agree": 1, "disagree": 0}}, "all methods": {"on_each_member's_sign": {"agree": 1, "disagree": 0, "too_close_to_tell": 1}, "on_each_pair's_order": {"agree": 1, "disagree": 0}}, "HSE06-D3(BJ) against r²SCAN+rVV10": {"on_each_member's_sign": {"agree": 2, "disagree": 0}, "on_each_pair's_order": {"agree": 1, "disagree": 0}, "mean_difference": 0.005, "mean_absolute_difference_as_percent_of_the_mean_size": 13.0, "mean_absolute_difference_in_changes_between_members_as_percent_of_their_mean_size": 20.0}, "rev-vdW-DF2 against r²SCAN+rVV10": {"on_each_member's_sign": {"agree": 1, "disagree": 0, "too_close_to_tell": 1}, "on_each_pair's_order": {"agree": 1, "disagree": 0}, "mean_difference": 0.085, "mean_absolute_difference_as_percent_of_the_mean_size": 82.6, "mean_absolute_difference_in_changes_between_members_as_percent_of_their_mean_size": 126.7}, "ωB97M-V against r²SCAN+rVV10": {"on_each_member's_sign": {"agree": 2, "disagree": 0}, "on_each_pair's_order": {"agree": 1, "disagree": 0}, "mean_difference": 0.045, "mean_absolute_difference_as_percent_of_the_mean_size": 39.1, "mean_absolute_difference_in_changes_between_members_as_percent_of_their_mean_size": 46.7}, "RPBE against r²SCAN+rVV10": {"on_each_member's_sign": {"agree": 2, "disagree": 0}, "on_each_pair's_order": {"agree": 1, "disagree": 0}, "mean_difference": 0.55, "mean_absolute_difference_as_percent_of_the_mean_size": 478.3, "mean_absolute_difference_in_changes_between_members_as_percent_of_their_mean_size": 720.0}}}, {"quantity": "the largest rise on the whole way from the reactants to the products, any desorption included, in eV", "methods_and_checks": ["Plane-wave PAW DFT on slabs in the DFT code, with no zero-point terms. A learned potential proposed the structures, r²SCAN+rVV10 converged them, and any other method is a single point on those. This sort of step missed our check against measurements. Against 4 measured apparent activation energies, of silanes with silica's OH and of water with Al–CH₃, with zero-point terms added, r²SCAN+rVV10 was off by 0.27 eV on average (31% of their mean size), and too low in 2. On the same structures the error was 0.26 eV (30%) in HSE06-D3(BJ), 0.28 eV (33%) in rev-vdW-DF2, 0.48 eV (56%) in RPBE. Of 5 differences over 0.3 eV between those cases, r²SCAN+rVV10 had the right sign in 3, and was off by 0.45 eV (55%) on average. One reference was measured in supercritical CO₂, and one is our slope through two measured rates. No barrier of a metal precursor, or on a nitride, was checked. As a rough test of energies, one molecule's ligand exchanges in r²SCAN+rVV10 released this share of a whole cycle's measured heat, which includes the film's condensation: 72% for Al₂O₃. RPBE has no dispersion term, so can put a state that dispersion binds, as it does a large adsorbed molecule, far too high. The methods' agreement is therefore also counted without it."], "members": [{"member": "Hf(NMe₂)₄", "note": "Its own record lists a doubt. DFT also found a path with no barrier, whose end or products lie higher.", "r²SCAN+rVV10": 0.04, "HSE06-D3(BJ)": 0.06, "rev-vdW-DF2": 0.03, "RPBE": 0.97, "ωB97M-V": 0.12}, {"member": "HfCp(NMe₂)₃", "note": "Its own record lists a doubt. It counts from the gas bound at another site. Its path starts with a bond already parted, so its barrier may be only a later part's.", "r²SCAN+rVV10": 0.19, "HSE06-D3(BJ)": 0.18, "rev-vdW-DF2": 0.37, "RPBE": 2.47, "ωB97M-V": 0.2}], "agreement": {"margin": 0.03, "all methods but RPBE": {"on_each_member's_sign": {"agree": 1, "disagree": 0, "too_close_to_tell": 1}, "on_each_pair's_order": {"agree": 1, "disagree": 0}}, "all methods": {"on_each_member's_sign": {"agree": 1, "disagree": 0, "too_close_to_tell": 1}, "on_each_pair's_order": {"agree": 1, "disagree": 0}}, "HSE06-D3(BJ) against r²SCAN+rVV10": {"on_each_member's_sign": {"agree": 2, "disagree": 0}, "on_each_pair's_order": {"agree": 1, "disagree": 0}, "mean_difference": 0.005, "mean_absolute_difference_as_percent_of_the_mean_size": 13.0, "mean_absolute_difference_in_changes_between_members_as_percent_of_their_mean_size": 20.0}, "rev-vdW-DF2 against r²SCAN+rVV10": {"on_each_member's_sign": {"agree": 1, "disagree": 0, "too_close_to_tell": 1}, "on_each_pair's_order": {"agree": 1, "disagree": 0}, "mean_difference": 0.085, "mean_absolute_difference_as_percent_of_the_mean_size": 82.6, "mean_absolute_difference_in_changes_between_members_as_percent_of_their_mean_size": 126.7}, "ωB97M-V against r²SCAN+rVV10": {"on_each_member's_sign": {"agree": 2, "disagree": 0}, "on_each_pair's_order": {"agree": 1, "disagree": 0}, "mean_difference": 0.045, "mean_absolute_difference_as_percent_of_the_mean_size": 39.1, "mean_absolute_difference_in_changes_between_members_as_percent_of_their_mean_size": 46.7}, "RPBE against r²SCAN+rVV10": {"on_each_member's_sign": {"agree": 2, "disagree": 0}, "on_each_pair's_order": {"agree": 1, "disagree": 0}, "mean_difference": 1.6, "mean_absolute_difference_as_percent_of_the_mean_size": 1395.7, "mean_absolute_difference_in_changes_between_members_as_percent_of_their_mean_size": 900.0}}}, {"quantity": "the saddle's energy from the gas, in eV", "methods_and_checks": ["Plane-wave PAW DFT on slabs in the DFT code, with no zero-point terms. A learned potential proposed the structures, r²SCAN+rVV10 converged them, and any other method is a single point on those. This sort of step missed our check against measurements. Against 4 measured apparent activation energies, of silanes with silica's OH and of water with Al–CH₃, with zero-point terms added, r²SCAN+rVV10 was off by 0.27 eV on average (31% of their mean size), and too low in 2. On the same structures the error was 0.26 eV (30%) in HSE06-D3(BJ), 0.28 eV (33%) in rev-vdW-DF2, 0.48 eV (56%) in RPBE. Of 5 differences over 0.3 eV between those cases, r²SCAN+rVV10 had the right sign in 3, and was off by 0.45 eV (55%) on average. One reference was measured in supercritical CO₂, and one is our slope through two measured rates. No barrier of a metal precursor, or on a nitride, was checked. As a rough test of energies, one molecule's ligand exchanges in r²SCAN+rVV10 released this share of a whole cycle's measured heat, which includes the film's condensation: 72% for Al₂O₃. RPBE has no dispersion term, so can put a state that dispersion binds, as it does a large adsorbed molecule, far too high. The methods' agreement is therefore also counted without it."], "members": [{"member": "Hf(NMe₂)₄", "note": "Its own record lists a doubt. DFT also found a path with no barrier, whose end or products lie higher.", "r²SCAN+rVV10": -3.08, "HSE06-D3(BJ)": -3.09, "rev-vdW-DF2": -2.37, "RPBE": 0.97, "ωB97M-V": -3.22}, {"member": "HfCp(NMe₂)₃", "note": "Its own record lists a doubt. Its path starts with a bond already parted, so its barrier may be only a later part's.", "r²SCAN+rVV10": -1.3, "HSE06-D3(BJ)": -1.46, "rev-vdW-DF2": -0.7, "RPBE": 2.47, "ωB97M-V": -1.44}], "agreement": {"margin": 0.03, "all methods but RPBE": {"on_each_member's_sign": {"agree": 2, "disagree": 0}, "on_each_pair's_order": {"agree": 1, "disagree": 0}}, "all methods": {"on_each_member's_sign": {"agree": 0, "disagree": 2}, "on_each_pair's_order": {"agree": 1, "disagree": 0}}, "HSE06-D3(BJ) against r²SCAN+rVV10": {"on_each_member's_sign": {"agree": 2, "disagree": 0}, "on_each_pair's_order": {"agree": 1, "disagree": 0}, "mean_difference": -0.085, "mean_absolute_difference_as_percent_of_the_mean_size": 3.9, "mean_absolute_difference_in_changes_between_members_as_percent_of_their_mean_size": 8.4}, "rev-vdW-DF2 against r²SCAN+rVV10": {"on_each_member's_sign": {"agree": 2, "disagree": 0}, "on_each_pair's_order": {"agree": 1, "disagree": 0}, "mean_difference": 0.655, "mean_absolute_difference_as_percent_of_the_mean_size": 29.9, "mean_absolute_difference_in_changes_between_members_as_percent_of_their_mean_size": 6.2}, "ωB97M-V against r²SCAN+rVV10": {"on_each_member's_sign": {"agree": 2, "disagree": 0}, "on_each_pair's_order": {"agree": 1, "disagree": 0}, "mean_difference": -0.14, "mean_absolute_difference_as_percent_of_the_mean_size": 6.4, "mean_absolute_difference_in_changes_between_members_as_percent_of_their_mean_size": 0.0}, "RPBE against r²SCAN+rVV10": {"on_each_member's_sign": {"agree": 0, "disagree": 2}, "on_each_pair's_order": {"agree": 1, "disagree": 0}, "mean_difference": 3.91, "mean_absolute_difference_as_percent_of_the_mean_size": 178.5, "mean_absolute_difference_in_changes_between_members_as_percent_of_their_mean_size": 15.7}}}, {"quantity": "the adsorption energy, in eV", "methods_and_checks": ["Plane-wave PAW DFT on slabs in the DFT code, with no zero-point terms. A learned potential proposed the structures, r²SCAN+rVV10 converged them, and any other method is a single point on those. This sort of step missed our check against measurements. Against 4 measured apparent activation energies, of silanes with silica's OH and of water with Al–CH₃, with zero-point terms added, r²SCAN+rVV10 was off by 0.27 eV on average (31% of their mean size), and too low in 2. On the same structures the error was 0.26 eV (30%) in HSE06-D3(BJ), 0.28 eV (33%) in rev-vdW-DF2, 0.48 eV (56%) in RPBE. Of 5 differences over 0.3 eV between those cases, r²SCAN+rVV10 had the right sign in 3, and was off by 0.45 eV (55%) on average. One reference was measured in supercritical CO₂, and one is our slope through two measured rates. No barrier of a metal precursor, or on a nitride, was checked. As a rough test of energies, one molecule's ligand exchanges in r²SCAN+rVV10 released this share of a whole cycle's measured heat, which includes the film's condensation: 72% for Al₂O₃. RPBE has no dispersion term, so can put a state that dispersion binds, as it does a large adsorbed molecule, far too high. The methods' agreement is therefore also counted without it."], "members": [{"member": "Hf(NMe₂)₄", "note": "Its own record lists a doubt.", "r²SCAN+rVV10": -3.12, "HSE06-D3(BJ)": -3.15, "rev-vdW-DF2": -2.4, "RPBE": 0.91, "ωB97M-V": -3.34}, {"member": "HfCp(NMe₂)₃", "note": "Its own record lists a doubt. Its path starts with a bond already parted, so its barrier may be only a later part's.", "r²SCAN+rVV10": -1.5, "HSE06-D3(BJ)": -1.64, "rev-vdW-DF2": -1.07, "RPBE": 1.19, "ωB97M-V": -1.64}], "agreement": {"margin": 0.03, "all methods but RPBE": {"on_each_member's_sign": {"agree": 2, "disagree": 0}, "on_each_pair's_order": {"agree": 1, "disagree": 0}}, "all methods": {"on_each_member's_sign": {"agree": 0, "disagree": 2}, "on_each_pair's_order": {"agree": 1, "disagree": 0}}, "HSE06-D3(BJ) against r²SCAN+rVV10": {"on_each_member's_sign": {"agree": 2, "disagree": 0}, "on_each_pair's_order": {"agree": 1, "disagree": 0}, "mean_difference": -0.085, "mean_absolute_difference_as_percent_of_the_mean_size": 3.7, "mean_absolute_difference_in_changes_between_members_as_percent_of_their_mean_size": 6.8}, "rev-vdW-DF2 against r²SCAN+rVV10": {"on_each_member's_sign": {"agree": 2, "disagree": 0}, "on_each_pair's_order": {"agree": 1, "disagree": 0}, "mean_difference": 0.575, "mean_absolute_difference_as_percent_of_the_mean_size": 24.9, "mean_absolute_difference_in_changes_between_members_as_percent_of_their_mean_size": 17.9}, "ωB97M-V against r²SCAN+rVV10": {"on_each_member's_sign": {"agree": 2, "disagree": 0}, "on_each_pair's_order": {"agree": 1, "disagree": 0}, "mean_difference": -0.18, "mean_absolute_difference_as_percent_of_the_mean_size": 7.8, "mean_absolute_difference_in_changes_between_members_as_percent_of_their_mean_size": 4.9}, "RPBE against r²SCAN+rVV10": {"on_each_member's_sign": {"agree": 0, "disagree": 2}, "on_each_pair's_order": {"agree": 1, "disagree": 0}, "mean_difference": 3.36, "mean_absolute_difference_as_percent_of_the_mean_size": 145.5, "mean_absolute_difference_in_changes_between_members_as_percent_of_their_mean_size": 82.7}}}, {"quantity": "the reaction energy, in eV", "methods_and_checks": ["Plane-wave PAW DFT on slabs in the DFT code, with no zero-point terms. A learned potential proposed the structures, r²SCAN+rVV10 converged them, and any other method is a single point on those. This sort of step missed our check against measurements. Against 4 measured apparent activation energies, of silanes with silica's OH and of water with Al–CH₃, with zero-point terms added, r²SCAN+rVV10 was off by 0.27 eV on average (31% of their mean size), and too low in 2. On the same structures the error was 0.26 eV (30%) in HSE06-D3(BJ), 0.28 eV (33%) in rev-vdW-DF2, 0.48 eV (56%) in RPBE. Of 5 differences over 0.3 eV between those cases, r²SCAN+rVV10 had the right sign in 3, and was off by 0.45 eV (55%) on average. One reference was measured in supercritical CO₂, and one is our slope through two measured rates. No barrier of a metal precursor, or on a nitride, was checked. As a rough test of energies, one molecule's ligand exchanges in r²SCAN+rVV10 released this share of a whole cycle's measured heat, which includes the film's condensation: 72% for Al₂O₃. RPBE has no dispersion term, so can put a state that dispersion binds, as it does a large adsorbed molecule, far too high. The methods' agreement is therefore also counted without it."], "members": [{"member": "Hf(NMe₂)₄", "note": "Its own record lists a doubt.", "r²SCAN+rVV10": -3.52, "HSE06-D3(BJ)": -3.66, "rev-vdW-DF2": -2.95, "RPBE": -0.87, "ωB97M-V": -3.7}, {"member": "HfCp(NMe₂)₃", "note": "Its own record lists a doubt. Its path starts with a bond already parted, so its barrier may be only a later part's.", "r²SCAN+rVV10": -3.12, "HSE06-D3(BJ)": -3.31, "rev-vdW-DF2": -2.57, "RPBE": -0.43, "ωB97M-V": -3.35}], "agreement": {"margin": 0.03, "all methods but RPBE": {"on_each_member's_sign": {"agree": 2, "disagree": 0}, "on_each_pair's_order": {"agree": 1, "disagree": 0}}, "all methods": {"on_each_member's_sign": {"agree": 2, "disagree": 0}, "on_each_pair's_order": {"agree": 1, "disagree": 0}}, "HSE06-D3(BJ) against r²SCAN+rVV10": {"on_each_member's_sign": {"agree": 2, "disagree": 0}, "on_each_pair's_order": {"agree": 1, "disagree": 0}, "mean_difference": -0.165, "mean_absolute_difference_as_percent_of_the_mean_size": 5.0, "mean_absolute_difference_in_changes_between_members_as_percent_of_their_mean_size": 12.5}, "rev-vdW-DF2 against r²SCAN+rVV10": {"on_each_member's_sign": {"agree": 2, "disagree": 0}, "on_each_pair's_order": {"agree": 1, "disagree": 0}, "mean_difference": 0.56, "mean_absolute_difference_as_percent_of_the_mean_size": 16.9, "mean_absolute_difference_in_changes_between_members_as_percent_of_their_mean_size": 5.0}, "ωB97M-V against r²SCAN+rVV10": {"on_each_member's_sign": {"agree": 2, "disagree": 0}, "on_each_pair's_order": {"agree": 1, "disagree": 0}, "mean_difference": -0.205, "mean_absolute_difference_as_percent_of_the_mean_size": 6.2, "mean_absolute_difference_in_changes_between_members_as_percent_of_their_mean_size": 12.5}, "RPBE against r²SCAN+rVV10": {"on_each_member's_sign": {"agree": 2, "disagree": 0}, "on_each_pair's_order": {"agree": 1, "disagree": 0}, "mean_difference": 2.67, "mean_absolute_difference_as_percent_of_the_mean_size": 80.4, "mean_absolute_difference_in_changes_between_members_as_percent_of_their_mean_size": 10.0}}}]}